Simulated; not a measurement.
{"formula": "Hf3Zn2Al3", "space_group": "Cmcm", "property": "optical response and colour of a metal", "method": {"name": "r²SCAN", "program": "dft", "known_error": "In our tests on 21 metals, its reflectance near 633 nm missed the measured one by 4 percentage points in the median, but by 19 to 28 in copper, TiN and AuAl₂, and in an earlier test by 38 in VN."}, "notes": ["The spectrum is that of independent particles, without local fields or spin–orbit coupling. The free electrons' damping isn't calculated, but taken as 0.1 eV. The transitions between bands are smeared by 0.1 eV, and their lifetimes, which would smooth peaks and dips, are left out.", "A reflectance is a flat surface's at normal incidence, and the colour is that of its mirror reflection in daylight. They and ε are means over polarisations. The film is free-standing and has that mean ε, and the sunlight is AM1.5G. The sphere is far smaller than the wavelength, and a value for a range is a mean over photon energy.", "The lowest plasmon is taken as the first energy at which ε₁ rises through zero with an ε₂ under 2, or under 5 if that zero is sharp. The strongest peak of energy loss can lie far higher. Over 8 eV ε₁ often grazes zero, so the plasmon can be many eV wide, and another zero could have counted. Its energy hasn't been tested against measurement."], "values": {"unscreened_plasma_energy_of_free_electrons_eV": 2.89, "least_unscreened_plasma_energy_over_polarisations_eV": 2.71, "polarisation_of_plasmon_and_onset": "along c", "lowest_plasmon_eV": 15.98, "interband_onset_eV": null, "reflectance_percent": {"450 nm": 44, "550 nm": 50, "633 nm": 53, "650 nm": 54}, "permittivity_at_633_nm": {"ε1": 0.05, "ε2": 19}, "interband_ε2": {"0.5 eV": 76, "0.75 eV": 41, "1 eV": 33, "1.25 eV": 30, "1.5 eV": 23, "2 eV": 18, "3 eV": 12, "5 eV": 12}, "colour_CIELAB": {"L*": 76, "a*": -1, "b*": 6, "C*": 6}, "sunlight_absorbed_by_an_opaque_piece_percent": 45, "daylight_through_a_10_nm_film_percent": 26, "width_of_hyperbolic_range_eV": 0.0, "absorption_of_a_small_sphere_in_water_um2_per_um3": {"400 to 700 nm": 16, "700 to 1350 nm": 5.3}, "mean_interband_ε2_from_800_to_2500_nm": 37}, "structure": {"cell": {"a": 4.054, "b": 10.008, "c": 13.787}, "sites": [["Hf", "4c", 0, 0.1484, 0.25], ["Hf", "8f", 0, 0.4278, 0.115], ["Zn", "8f", 0, 0.285, 0.6089], ["Al", "4c", 0, 0.8689, 0.25], ["Al", "8f", 0, 0.119, 0.0388]], "relaxed_in": "r²SCAN", "starting_structure": "a calculated one from the Alexandria database"}, "ground_state": {"method": "r²SCAN", "program": "dft", "energy_above_hull_meV_per_atom": 53, "magnetic_order": "none"}, "notes_on_the_results": {"notes": ["The free electrons' plasma energy is 2.89 eV (2.7 along a, 2.7 along b and 3.2 along c). The plasmon is given for light polarised along c, where the crystal conducts best. That polarisation's ε₁ first rises through zero at 2.02 eV, but with an ε₂ of 15 that is too damped to count as a plasmon. The lowest zero that is sharp, or has little loss, is the plasmon at 15.98 eV.", "For light polarised along c, the ε₂ of the transitions between bands is already over 1 at 0.3 eV, the lowest energy that is looked at, so no onset is given. A clear window, in which it stays under 1 just above the plasmon, is looked for only where the plasmon lies under 5 eV.", "At 633 nm, by axis, ε is 3.5 + 20i along a, −2.6 + 23i along b and −0.67 + 15i along c. Depending on the polarisation, it reflects 51% along a, 58% along b and 50% along c, a contrast of 8 points.", "The absorption of a small sphere of it in water has no strong, clear peak between 0.5 and 5 eV, but rises to 41 μm² per μm³ by 5 eV. The sphere's plasmon needs ε₁ near −3.5 and a small ε₂.", "From 0.3 eV, the lowest energy that is looked at, to 2.62 eV, ε₁ is negative for one polarisation and positive for another, and that is the widest of several such stretches. But to count as hyperbolic it has to be larger in size than ε₂ in both, and no such range is 0.05 eV wide. Within that stretch it comes nearest at 0.96 eV, where ε is 11 + 30i along a, 6.4 + 43i along b and −11 + 32i along c."]}, "run_times": {"this_property": ["r²SCAN single point with independent-particle optics (16 atoms, 288 k-points, 144-point k-mesh for the optics, 225 bands, k·p interpolation between the k-points): 47 s on 16 vCPUs (AMD EPYC)."]}}